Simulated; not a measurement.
{"formula": "Ag2CdGeTe3Se", "space_group": "Cm", "property": "Bader charges", "method": {"name": "r²SCAN+rVV10, with Bader's analysis of the density", "program": "our DFT code", "known_error": "In our tests on over 100 crystals, our DFT code's and VASP's mean charges of an element differed by 0.01 e in the median, and by about 0.3 e at most, in perchlorates, where our DFT code's match a calculation with all the electrons."}, "notes": ["A Bader charge is not an oxidation state: in a salt it's usually smaller, and in an alloy it also counts how the atoms share the space.", "Our own script averages the atoms' charges, and gives any maximum of the density on a bond between two like atoms of a non-metal or metalloid to those atoms.", "The values leave out spin–orbit coupling.", "The remaining notes are on the crystal's structure and ground state.", "The ground state's two gaps alone don't show whether spin–orbit coupling has inverted the bands.", "r²SCAN+rVV10 puts Cu's and Ag's filled d levels too high, so such a compound's gap is typically 0.6 to 1.1 eV too narrow, and can close.", "With spin–orbit coupling a gap in r²SCAN+rVV10 is usually too narrow, unless the bands are inverted, so it needn't be nearer the real one than the gap without."], "structure": {"cell": {"a": 8.718, "b": 8.846, "c": 7.564, "beta": 124.43}, "sites": [["Ag", "4b", 0, 0.2339, 0], ["Cd", "2a", 0.508, 0, 0.4775], ["Ge", "2a", 0.0188, 0, 0.4804], ["Te", "2a", 0.6547, 0, 0.2225], ["Te", "4b", 0.1227, 0.234, 0.7321], ["Se", "2a", 0.1303, 0, 0.254]], "relaxed_in": "r²SCAN+rVV10", "starting_structure": "a calculated one from the Open Quantum Materials Database"}, "values": {"mean_charges_e": {"Ag": 0.18, "Cd": 0.66, "Ge": 0.61, "Te": -0.33, "Se": -0.62}, "mean_basin_volumes_Å3": {"Ag": 24.5, "Cd": 24.3, "Ge": 19.8, "Te": 38.7, "Se": 31.2}}, "ground_state": {"method": "r²SCAN+rVV10", "program": "our DFT code", "energy_above_hull_meV_per_atom": 27, "magnetic_order": "none"}, "run_times": {"this_property": ["Our DFT code, r²SCAN+rVV10 single point with Bader charges (8 atoms, 180 k-points): 29 s on 4 vCPUs (AMD EPYC)."]}}